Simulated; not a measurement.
{"formula": "SrRhPd2Ga4", "space_group": "R-3m", "property": "electric field gradients and quadrupole couplings", "method": {"name": "r²SCAN", "program": "our DFT code", "known_error": "In our tests on 74 crystals, 83 quadrupole couplings of various elements lay typically 10% from the measured ones, and within 25% four times in five, though small ones can be far off."}, "notes": ["The gradients are for atoms at rest. Vzz is the tensor's principal value of largest size. A coupling is the size of eQVzz/h, for the isotope's tabulated quadrupole moment Q (Stone, IAEA, INDC(NDS)-0833, 2021). A site's number counts its element's sites in the structure's order.", "The gradient at Pd is what is left of large parts that cancel. In our repeats of gradients over 0.3 × 10²¹ V/m² that passed our other checks, our DFT code's and VASP's sizes differed by over a quarter at 3 of 36 sites of Pd and 12 of 55 of Pt."], "caution": "Some of these results are doubtful; see the notes after them.", "structure": {"cell": {"a": 4.244, "c": 28.303}, "sites": [["Sr", "3a", 0, 0, 0], ["Rh", "3b", 0, 0, 0.5], ["Pd", "6c", 0, 0, 0.2292], ["Ga", "6c", 0, 0, 0.1349], ["Ga", "6c", 0, 0, 0.4076]], "relaxed_in": "r²SCAN", "starting_structure": "a calculated one from the Alexandria database"}, "values": {"sites": {"Sr": {"Vzz_1e21_V_per_m2": 1.17, "asymmetry": 0.0, "isotope": "87Sr", "quadrupole_coupling_size_MHz": 8.66, "highest_NQR_line_MHz": 1.44}, "Rh": {"Vzz_1e21_V_per_m2": null}, "Pd": {"Vzz_1e21_V_per_m2": -0.93, "asymmetry": 0.0, "isotope": "105Pd", "quadrupole_coupling_size_MHz": 14.8, "highest_NQR_line_MHz": 4.44}, "Ga1": {"Vzz_1e21_V_per_m2": 7.08, "asymmetry": 0.0, "Vzz_axis": "along c (towards a neighbouring Pd)", "isotope": "69Ga", "quadrupole_coupling_size_MHz": 29.3, "highest_NQR_line_MHz": 14.6}, "Ga2": {"Vzz_1e21_V_per_m2": -4.76, "asymmetry": 0.0, "Vzz_axis": "along c (towards a neighbouring Rh)", "isotope": "69Ga", "quadrupole_coupling_size_MHz": 19.7, "highest_NQR_line_MHz": 9.83}}}, "ground_state": {"method": "r²SCAN", "program": "our DFT code", "energy_above_hull_meV_per_atom": 71, "magnetic_order": "none"}, "notes_on_the_results": {"notes": ["In 10²¹ V/m², Vzz comes out as −0.93 (asymmetry 0.00) at Rh. That isn't given as a value, since it changes much with the k-points.", "By Löwdin's projections, Ga1's p orbital along the axis of Vzz holds 0.62 electrons, and the two across it 0.75 each on average; Ga2's p orbital along the axis of Vzz holds 0.81 electrons, and the two across it 0.68 each on average. These counts move charge from anions to cations, so they compare only between sites with like neighbours, and to about 0.03 electron. In our tests an imbalance of under 0.2 electron followed the gradient poorly.", "At Sr and Pd, a coarser mesh of k-points may change the gradient by up to a quarter, or by 0.04 × 10²¹ V/m² where it is small."]}, "run_times": {"this_property": ["Our DFT code, r²SCAN single point with electric field gradients (8 atoms, 3,267 k-points): 18 s on 16 vCPUs (AMD EPYC).", "Our DFT code, r²SCAN single point with electric field gradients (8 atoms, 1,350 k-points): 25 s on 4 vCPUs (AMD EPYC).", "Our DFT code, r²SCAN single point (8 atoms, 722 k-points): 17 s on 4 vCPUs (AMD EPYC).", "Together these used 7.6 vCPU-minutes."]}}